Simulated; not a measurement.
{"property": "how strain changes a point defect's energies", "host": "B2 RuAl", "formula": "RuAl", "defect": "Zr on a site of Al", "symbol": "Zr_Al", "method": "Plane-wave PAW DFT in our DFT code, in a supercell of 128 sites with 6×6×6 k-points, Methfessel–Paxton smearing of 0.2 eV and the defect's own symmetry, at 0 K and without vibrations, dispersion or spin–orbit coupling. It started on that site and was rattled and relaxed, and no other site was searched. PBEsol relaxed the atoms to 0.005 eV/Å without strain, and to 0.01 at each strain of the series. r²SCAN and RPBE each moved the atoms again, without strain. Each method has its own lattice and elastic constants, and its cutoff's middle is 390 eV in PBEsol, 450 eV in r²SCAN and 390 eV in RPBE. Each relaxed cell was searched for lower electronic states of that symmetry. A strained one starts from the unstrained structure and magnetic order, so another form may come lower under strain. Dipoles come from the stress less the perfect supercell's, averaged over the defect's own symmetry.", "known_error": "On about 4×4×4 k-points the main method (PBEsol, or RPBE in Fe, Co and Ni) missed 63 measured volumes of solutes and vacancies in elemental metals by just over 25% of their mean size on average, with every clear sign right, which narrowly fails a mark that was set beforehand. It was worst in iron and for both vacancies that were checked, whose contractions came out about twice the measured ones. No compound was checked. The series' departures from straight lines depend on the k-mesh, and are unsure.", "definitions": "Strain and stress are positive in tension. The conventional cell's a lies along x and its b in the plane of x and y, and tensors are listed as xx, yy, zz, yz, xz and xy. The elastic dipole is minus the formation energy's slope in the strain, with the atoms' chemical potentials fixed. The relaxation volume is that energy's slope in the pressure, where 1 Å³ is 6.24 meV/GPa. It's the crystal's change of volume at a fixed number of sites. An atom's listed neighbours are only its nearest, and may leave out bonds that are over about a tenth longer. Under biaxial strain the crystal is a film on the named plane with a free face, and under uniaxial stress a bar along the named direction with free sides, both by linear elasticity.", "notes": [], "host_crystal": {"space_group": "Pm-3m", "a_b_c_Å": {"PBEsol": [2.976, 2.976, 2.976], "r²SCAN": [2.983, 2.983, 2.983], "RPBE": [3.021, 3.021, 3.021]}, "volume_per_atom_Å3": {"PBEsol": 13.18, "r²SCAN": 13.27, "RPBE": 13.79}, "bulk_modulus_GPa": {"PBEsol": 219, "r²SCAN": 221, "RPBE": 194}, "elastic_constants_in_PBEsol_GPa": {"C11": 337, "C12": 160, "C44": 136}}, "structure_in_PBEsol": {"point_group_within_0.04_Å": "m-3m", "in_words": "One Zr has 8 Ru at 2.66 Å, and lies on a site of Al, which in the perfect crystal has 8 neighbours at a mean 2.58 Å.", "nearest_atoms_Å": ["Zr 0.00 0.00 0.00", "Ru -1.53 -1.53 -1.53", "Ru -1.53 -1.53 1.53", "Ru 1.53 -1.53 -1.53", "Ru 1.53 -1.53 1.53", "Ru -1.53 1.53 -1.53", "Ru 1.53 1.53 -1.53", "Ru -1.53 1.53 1.53", "Ru 1.53 1.53 1.53"]}, "Bader_charges_and_volumes_in_PBEsol": "Zr +1.42 e and 11.6 Å³; the perfect host's Al +1.95 e and 5.3 Å³; the perfect host's Ru -1.95 e and 21.1 Å³", "elastic_dipole_eV": {"PBEsol": [10.8, 10.8, 10.8, 0.0, 0.0, 0.0], "r²SCAN": [11.8, 11.8, 11.8, 0.0, 0.0, 0.0], "RPBE": [10.4, 10.4, 10.4, 0.0, 0.0, 0.0]}, "relaxation_volume_Å3": {"PBEsol": 7.9, "r²SCAN": 8.6, "RPBE": 8.6}, "slopes_of_the_formation_energy": {"meV_per_%_of_biaxial_strain": {"(0 0 1)": {"PBEsol": -114, "r²SCAN": -127, "RPBE": -110}}, "meV_per_%_of_strain_under_uniaxial_stress": {"[1 0 0]": {"PBEsol": -39, "r²SCAN": -43, "RPBE": -38}}}, "agreement_of_the_methods": "Each of the defect's volumes and slopes has 3 methods. Of the 3 that aren't close to zero, they agree on every sign, and their range is a median 13% of the largest size. With PBEsol in VASP at 600 eV, on the same lattice, elastic constants and k-points, the relaxation volume of the defect is 7.6 Å³ against 7.9, which differs by 2% of the host's volume per atom. Its dipole's components change by up to 0.4 eV and its principal values by 0.4, of at most 10.8.", "series_in_PBEsol": {"hydrostatic_pressure": {"volume_change_%": [-1.5, 0.0, 1.5], "pressure_GPa": [3.41, 0.0, -3.17], "defect": {"change_in_formation_energy_meV": [166, 0, -159], "mean_distance_from_Zr_to_its_8_nearest_Ru_Å": [2.644, 2.657, 2.67]}}, "biaxial_strain_on_(0 0 1)": {"strain_%": [-2.0, -1.0, 0.0, 1.0, 2.0], "stress_GPa": [-7.35, -3.56, 0.0, 3.35, 6.53], "volume_change_per_unit_strain": 1.05, "defect": {"change_in_formation_energy_meV": [255, 120, 0, -107, -200], "mean_distance_from_Zr_to_its_8_nearest_Ru_Å": [2.639, 2.648, 2.657, 2.667, 2.678]}}, "uniaxial_stress_along_[1 0 0]": {"strain_%": [-1.0, 0.0, 1.0], "stress_GPa": [-2.4, 0.0, 2.28], "volume_change_per_unit_strain": 0.36, "defect": {"change_in_formation_energy_meV": [41, 0, -36], "mean_distance_from_Zr_to_its_8_nearest_Ru_Å": [2.654, 2.657, 2.661]}}}, "run_times": ["PBEsol relaxation, in our DFT code (128 atoms): 25 s on 32 vCPUs (AMD EPYC).", "PBEsol relaxation and search for lower states of the perfect supercell, in our DFT code (128 atoms): 69 s on 32 vCPUs (AMD EPYC).", "PBEsol relaxation and search for lower states, in our DFT code (128 atoms): 190 s on 32 vCPUs (AMD EPYC).", "PBEsol relaxations and searches for lower states under strain of the perfect supercell, in our DFT code, 3 runs (128 atoms): 167 to 805 s each on 32 vCPUs (AMD EPYC).", "PBEsol relaxations and searches for lower states under strain, in our DFT code, 3 runs (128 atoms): 332 to 987 s each on 32 vCPUs (AMD EPYC, Intel Xeon).", "r²SCAN relaxation and search for lower states of the perfect supercell, in our DFT code (128 atoms): 114 s on 32 vCPUs (AMD EPYC).", "r²SCAN relaxation and search for lower states, in our DFT code (128 atoms): 324 s on 32 vCPUs (AMD EPYC).", "RPBE relaxation and search for lower states of the perfect supercell, in our DFT code (128 atoms): 80 s on 32 vCPUs (AMD EPYC).", "RPBE relaxation and search for lower states, in our DFT code (128 atoms): 350 s on 32 vCPUs (Intel Xeon)."]}